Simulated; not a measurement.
{"fragment": "CH3CH(CH3)OH", "formula": "C3H8O", "covered_by": "(Cp)*, 3 in the cell, or 1.9 a nm²", "abbreviations": {"Cp": "cyclopentadienyl, C5H5"}, "face": "Rh(111)", "about": "Part of a network of reactions for the thermal atomic layer deposition of Rh on itself. The slab was cut from the crystal at rev-vdW-DF2's lattice (a = 3.811 Å), and is 6.6 Å thick, with its lowest 50% of atoms held. In rev-vdW-DF2's tests of this slab with Cl, CO and an adatom, a finer k-mesh than the energies' moved an energy of adsorption by up to 0.01 eV (0.6%), a wider cell (where the site was the same) by 0.04 eV (2.1%), and more held layers by 0.06 eV (3.0%), where the percentages are of those energies' mean size. The clean slab has no moment in rev-vdW-DF2, but r²SCAN+rVV10 has a magnetic state that is 3 meV an atom lower, which isn't used.", "method": "Plane-wave PAW DFT in our DFT code. rev-vdW-DF2 made the structures and vibrations, from starts that learned potentials proposed, and r²SCAN+rVV10, optB88-vdW and RPBE are single points on those structures. optB88-vdW is close kin to rev-vdW-DF2, so their agreement shows little. RPBE has no dispersion, so it binds large fragments too weakly, to the slab and to each other. A star marks what is adsorbed. Energies are electronic, with no zero-point energy unless they say so. PET-MAD ran with D3 dispersion. The slab is Rh100, with its lowest 50 atoms held, in a cell of 1.57 nm² by 25 Å, with a dipole correction. Its k-mesh is 2×2 shifted for structures and 3×3 for energies, which are extrapolated from a Gaussian smearing of 0.2 eV. Each energy had a search for lower electronic states. rev-vdW-DF2's also tested for a magnet, and the other methods have spin only where it found one. In a bond or a structure the slab's atoms are marked (s) and the layer's (l), and z is from the slab's highest atom under the layer alone. Atoms count as bonded within 1.22 times the sum of their covalent radii plus 0.1 Å, and hollows of different stacking aren't told apart. Wavenumbers are with the slab held still, so by the reduced mass the stretch of a bond to one of its atoms is too low, by up to about half where that atom is much the lighter. The layer is held still too, so the stretch of a heavy atom's bond to one of its light atoms can be several times too low. The layer's copies are spectators, and whatever the equation names is added to them. Every structure has that same count, which stay whole on the slab but are arranged anew, and its energy is taken against the layer alone, as its own search arranged it, which needn't be the lowest way. What is added can squeeze the spectators into the rest of a small cell, which can cost more than on a wide face at this coverage. Only a metal atom that is added, bare or in a complex, may bond to spectators, and not if one of its ligands is their like. Any other bond to one counts as another species, and so as another step. Whether such a layer would form, or last at a process's temperature, isn't tested here.", "the_layer_alone_in_rev-vdW-DF2": {"copies_by_their_bonds": {"C to 1 Rh (×5)": 3}}, "known_errors": ["Against 9 binding energies of H, O and small molecules on Ru, Rh and Ir, derived from measurements, the mean absolute error was 0.33 eV (29% of the mean size) in rev-vdW-DF2, 0.49 (43%) in r²SCAN+rVV10, 0.33 (29%) in optB88-vdW and 0.29 (25%) in RPBE. In rev-vdW-DF2, all of them were too strong. RPBE's error is mostly that of NH₃ and two alkanes, which it binds too weakly or not at all. In rev-vdW-DF2, 7 differences between them of over 0.2 eV (0.61 on average) were 25% off, and 100% had the right sign. So rev-vdW-DF2 missed our pass mark (0.2 eV and 25%, with differences under 50% off and 85% right in sign). Trends between faces are barely tested. No measured case had a halogen, a precursor or a large ligand, or was on Mo or a compound.", "That check is of clean faces. Among spectators only two values were checked, water's binding among O on Ru and CO's barrier to burning among O on Rh (with 0.44 of a layer, against the measured 0.5), and the mean absolute error was 0.18 eV (20% of the mean size) in rev-vdW-DF2, 0.33 (37%) in r²SCAN+rVV10, 0.18 (21%) in optB88-vdW and 0.27 (30%) in RPBE. These are too few for a pass.", "A lower arrangement may exist. A fragment that is no step's reactant has seldom had such a start.", "Of 161 random states and tops on covered faces, a search twice as long from another seed found one lower by over 0.1 eV for 29 (18%), by 1.12 eV at most, and only a higher one for 25. It found one for 1 of the 2 that had none.", "In 14 random cases with no spin in the narrower cells, VASP's r²SCAN+rVV10 gave the saddles' heights over their two ends within 0.008 eV of this program's on average (1.0% of their mean size), and 0.04 eV at worst."], "search": "The learned potential PET-MAD relaxed 73 starts, and then 32 changes to the lowest. Another learned potential relaxed the lowest again. DFT relaxed 4 of the proposed structures.", "reaction": "CH3CH(CH3)OH(g) → CH3CH(CH3)OH*", "its_energy_eV": {"covered": {"rev-vdW-DF2": -0.69, "r²SCAN+rVV10": -0.86, "optB88-vdW": -0.8, "RPBE": 0.28, "range": "1.14 eV, 173% of their mean size (0.17 eV without RPBE)", "signs": "differ, but only by RPBE's"}, "clean": {"rev-vdW-DF2": -0.83, "r²SCAN+rVV10": -1.03, "optB88-vdW": -0.9, "RPBE": 0.06}}, "rise_from_the_clean_face_eV": {"rev-vdW-DF2": 0.14, "r²SCAN+rVV10": 0.17, "optB88-vdW": 0.09, "RPBE": 0.23, "range": "0.14 eV, 89% of their mean size (0.08 eV without RPBE)", "signs": "agree"}, "in_rev-vdW-DF2": {"bonded": "O to 1 Rh", "bonded_on_the_clean_face": "O to 1 Rh", "bonds_to_the_slab_Å": {"O11–Rh(s)": [2.38]}, "own_bonds_Å": {"C1–C5": 1.51, "C5–C7": 1.52, "C5–O11": 1.46}, "bader_charge_e": -0.01, "bader_charges_e": {"C1": 0.02, "C5": 0.44, "C7": 0.02, "O11": -1.04}, "work_function_eV": {"the_layer_alone": 4.02, "with_it": 3.78}, "wavenumbers_cm-1": "39 53 74 98 108 152 222 263 365 406 479 525 790 896 906 924 1054 1089 1144 1213 1303 1332 1353 1363 1417 1422 1440 1446 2776 2884 2937 2967 3003 3006 3011 3359", "to_the_nearest_spectators_Å": ["H10–H(l) 2.38", "O11–H(l) 2.42", "H4–H(l) 2.76"], "structure_Å": "C1 0.00 0.00 3.31; H2 0.50 0.75 3.95; H3 0.59 -0.12 2.39; H4 -0.02 -0.97 3.84; C5 -1.41 0.44 2.97; H6 -1.88 -0.31 2.29; C7 -2.29 0.65 4.20; H8 -2.40 -0.30 4.75; H9 -1.85 1.40 4.87; H10 -3.30 0.98 3.91; O11 -1.29 1.69 2.24; H12 -2.20 2.01 2.01; Rh(s) -0.98 1.60 -0.12; H(l) -4.96 1.73 2.38; H(l) 0.00 3.73 2.46; H(l) 1.71 -2.64 2.49"}, "notes": ["Some of the clean face's values are from a cell of another width."], "run_times": ["a search for a fragment's layers with the learned potential PET-MAD (160 atoms): 1,438 s on 16 vCPUs (AMD EPYC).", "anneals by molecular dynamics, and relaxations with a learned potential, and not DFT (130 atoms): 100 s on one shared H100.", "relaxations with a learned potential, and not DFT, 2 runs (130 to 142 atoms): 1 s each on one shared H100.", "rev-vdW-DF2 relaxation of a slab in our DFT code, 8 runs (130 to 142 atoms): 118 to 957 s each on 16 vCPUs (AMD EPYC, Intel Xeon).", "rev-vdW-DF2 single point on a slab in our DFT code, with a search for lower electronic states, 4 runs (130 to 142 atoms): 117 to 1,690 s each on 16 vCPUs (AMD EPYC, Intel Xeon).", "a search for a fragment's poses with the learned potential PET-MAD (112 atoms): 1,099 s on 16 vCPUs (AMD EPYC).", "a search for a fragment's poses among spectators with the learned potential PET-MAD (142 atoms): 814 s on 16 vCPUs (Intel Xeon).", "r²SCAN+rVV10 single point on a slab in our DFT code, with a search for lower electronic states, 2 runs (130 to 142 atoms): 287 to 1,186 s each on 16 vCPUs (AMD EPYC, Intel Xeon).", "optB88-vdW single point on a slab in our DFT code, with a search for lower electronic states, 2 runs (130 to 142 atoms): 89 to 155 s each on 16 vCPUs (AMD EPYC).", "RPBE single point on a slab in our DFT code, with a search for lower electronic states, 2 runs (130 to 142 atoms): 79 to 88 s each on 16 vCPUs (AMD EPYC).", "rev-vdW-DF2 force constants of an adsorbate by finite differences in our DFT code, 2 runs (142 atoms): 1,326 to 1,594 s each on 16 vCPUs (AMD EPYC)."]}